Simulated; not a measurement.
{"formula": "Ba3LaV3O12", "space_group": "Cm", "property": "electric field gradients and quadrupole couplings", "method": {"name": "r²SCAN", "program": "dft", "known_error": "In our tests on 74 crystals, 83 quadrupole couplings of various elements lay typically 10% from the measured ones, and within 25% four times in five, though small ones can be far off."}, "notes": ["The gradients are for atoms at rest. Vzz is the tensor's principal value of largest size. A coupling is the size of eQVzz/h, for the isotope's tabulated quadrupole moment Q (Stone, IAEA, INDC(NDS)-0833, 2021). A site's number counts its element's sites in the structure's order.", "The remaining notes are on the crystal's structure and ground state.", "In our tests on thirteen oxides of pentavalent V, the gap in r²SCAN was from 13% narrower than the measured one to 30% wider, and more often wider."], "caution": "Some of these results are doubtful; see the notes after them.", "values": {"sites": {"Ba1": {"Vzz_1e21_V_per_m2": 4.74, "asymmetry": 0.84, "isotope": "137Ba", "quadrupole_coupling_size_MHz": 27.1, "highest_NQR_line_MHz": 15.0}, "Ba2": {"Vzz_1e21_V_per_m2": -12.5, "asymmetry": 0.4, "isotope": "137Ba", "quadrupole_coupling_size_MHz": 71.2, "highest_NQR_line_MHz": 36.5}, "Ba3": {"Vzz_1e21_V_per_m2": -20.5, "asymmetry": 0.11, "isotope": "137Ba", "quadrupole_coupling_size_MHz": 117, "highest_NQR_line_MHz": 58.7}, "Ba4": {"Vzz_1e21_V_per_m2": -13.6, "asymmetry": 0.22, "isotope": "137Ba", "quadrupole_coupling_size_MHz": 77.7, "highest_NQR_line_MHz": 39.2}, "Ba5": {"Vzz_1e21_V_per_m2": -19.9, "asymmetry": 0.44, "isotope": "137Ba", "quadrupole_coupling_size_MHz": 114, "highest_NQR_line_MHz": 58.6}, "Ba6": {"Vzz_1e21_V_per_m2": -20.6, "asymmetry": 0.03, "isotope": "137Ba", "quadrupole_coupling_size_MHz": 118, "highest_NQR_line_MHz": 58.9}, "La1": {"Vzz_1e21_V_per_m2": -20.4, "asymmetry": 0.09, "isotope": "139La", "quadrupole_coupling_size_MHz": 101, "highest_NQR_line_MHz": 21.7}, "La2": {"Vzz_1e21_V_per_m2": -13.5, "asymmetry": 0.66, "isotope": "139La", "quadrupole_coupling_size_MHz": 67.3, "highest_NQR_line_MHz": 13.8}, "V1": {"Vzz_1e21_V_per_m2": -2.37, "asymmetry": 0.82, "Vzz_axis": "at 85° to its shortest bond (to O)", "isotope": "51V", "quadrupole_coupling_size_MHz": 2.99, "highest_NQR_line_MHz": 0.593}, "V2": {"Vzz_1e21_V_per_m2": -2.91, "asymmetry": 0.57, "Vzz_axis": "towards a neighbouring O", "isotope": "51V", "quadrupole_coupling_size_MHz": 3.66, "highest_NQR_line_MHz": 0.759}, "V3": {"Vzz_1e21_V_per_m2": -2.4, "asymmetry": 0.35, "Vzz_axis": "at 42° to its shortest bond (to O)", "isotope": "51V", "quadrupole_coupling_size_MHz": 3.02, "highest_NQR_line_MHz": 0.639}, "V4": {"Vzz_1e21_V_per_m2": -1.36, "asymmetry": 0.72, "Vzz_axis": "at 21° to its shortest bond (to O)", "isotope": "51V", "quadrupole_coupling_size_MHz": 1.7, "highest_NQR_line_MHz": 0.345}, "V5": {"Vzz_1e21_V_per_m2": 2.39, "asymmetry": 0.19, "Vzz_axis": "towards a neighbouring O", "isotope": "51V", "quadrupole_coupling_size_MHz": 3.01, "highest_NQR_line_MHz": 0.643}, "V6": {"Vzz_1e21_V_per_m2": -1.33, "asymmetry": 0.6, "Vzz_axis": "at 54° to its shortest bond (to O)", "isotope": "51V", "quadrupole_coupling_size_MHz": 1.67, "highest_NQR_line_MHz": 0.344}, "O1": {"Vzz_1e21_V_per_m2": 1.05, "asymmetry": 0.46, "isotope": "17O", "quadrupole_coupling_size_MHz": 0.65, "highest_NQR_line_MHz": 0.188}, "O2": {"Vzz_1e21_V_per_m2": -3.01, "asymmetry": 0.85, "isotope": "17O", "quadrupole_coupling_size_MHz": 1.86, "highest_NQR_line_MHz": 0.504}, "O3": {"Vzz_1e21_V_per_m2": 2.25, "asymmetry": 0.26, "isotope": "17O", "quadrupole_coupling_size_MHz": 1.39, "highest_NQR_line_MHz": 0.412}, "O4": {"Vzz_1e21_V_per_m2": -0.55, "asymmetry": 0.49, "isotope": "17O", "quadrupole_coupling_size_MHz": 0.341, "highest_NQR_line_MHz": 0.098}, "O5": {"Vzz_1e21_V_per_m2": 2.0, "asymmetry": 0.65, "isotope": "17O", "quadrupole_coupling_size_MHz": 1.24, "highest_NQR_line_MHz": 0.347}, "O6": {"Vzz_1e21_V_per_m2": -2.59, "asymmetry": 0.06, "isotope": "17O", "quadrupole_coupling_size_MHz": 1.6, "highest_NQR_line_MHz": 0.48}, "O7": {"Vzz_1e21_V_per_m2": 1.54, "asymmetry": 0.82, "isotope": "17O", "quadrupole_coupling_size_MHz": 0.955, "highest_NQR_line_MHz": 0.26}, "O8": {"Vzz_1e21_V_per_m2": -0.3, "asymmetry": 0.55, "isotope": "17O", "quadrupole_coupling_size_MHz": 0.188, "highest_NQR_line_MHz": 0.054}, "O9": {"Vzz_1e21_V_per_m2": 2.01, "asymmetry": 0.08, "isotope": "17O", "quadrupole_coupling_size_MHz": 1.24, "highest_NQR_line_MHz": 0.372}, "O10": {"Vzz_1e21_V_per_m2": -2.58, "asymmetry": 0.74, "isotope": "17O", "quadrupole_coupling_size_MHz": 1.6, "highest_NQR_line_MHz": 0.441}, "O11": {"Vzz_1e21_V_per_m2": 1.7, "asymmetry": 0.66, "isotope": "17O", "quadrupole_coupling_size_MHz": 1.05, "highest_NQR_line_MHz": 0.295}, "O12": {"Vzz_1e21_V_per_m2": 0.66, "asymmetry": 0.78, "isotope": "17O", "quadrupole_coupling_size_MHz": 0.409, "highest_NQR_line_MHz": 0.112}, "O13": {"Vzz_1e21_V_per_m2": -2.48, "asymmetry": 0.57, "isotope": "17O", "quadrupole_coupling_size_MHz": 1.53, "highest_NQR_line_MHz": 0.435}, "O14": {"Vzz_1e21_V_per_m2": 2.31, "asymmetry": 0.4, "isotope": "17O", "quadrupole_coupling_size_MHz": 1.43, "highest_NQR_line_MHz": 0.416}, "O15": {"Vzz_1e21_V_per_m2": -2.93, "asymmetry": 0.57, "isotope": "17O", "quadrupole_coupling_size_MHz": 1.81, "highest_NQR_line_MHz": 0.514}, "O16": {"Vzz_1e21_V_per_m2": 2.41, "asymmetry": 0.39, "isotope": "17O", "quadrupole_coupling_size_MHz": 1.49, "highest_NQR_line_MHz": 0.436}, "O17": {"Vzz_1e21_V_per_m2": -2.03, "asymmetry": 0.35, "isotope": "17O", "quadrupole_coupling_size_MHz": 1.26, "highest_NQR_line_MHz": 0.369}, "O18": {"Vzz_1e21_V_per_m2": 1.59, "asymmetry": 0.76, "isotope": "17O", "quadrupole_coupling_size_MHz": 0.982, "highest_NQR_line_MHz": 0.27}}}, "structure": {"cell": {"a": 21.963, "b": 5.66, "c": 9.523, "beta": 93.64}, "sites": [["Ba", "2a", 0, 0, 0], ["Ba", "2a", 0.0573, 0, 0.6491], ["Ba", "2a", 0.1938, 0, 0.004], ["Ba", "2a", 0.3953, 0, 0.985], ["Ba", "2a", 0.539, 0, 0.3088], ["Ba", "2a", 0.8643, 0, 0.6476], ["La", "2a", 0.3187, 0, 0.3281], ["La", "2a", 0.6802, 0, 0.6362], ["V", "2a", 0.1414, 0, 0.3542], ["V", "2a", 0.2597, 0, 0.6536], ["V", "2a", 0.4605, 0, 0.6546], ["V", "2a", 0.5935, 0, 0.9654], ["V", "2a", 0.8002, 0, 0.0057], ["V", "2a", 0.9224, 0, 0.3119], ["O", "2a", 0.0875, 0, 0.2183], ["O", "2a", 0.189, 0, 0.7146], ["O", "2a", 0.2122, 0, 0.2906], ["O", "2a", 0.3138, 0, 0.785], ["O", "2a", 0.3987, 0, 0.529], ["O", "2a", 0.5212, 0, 0.0284], ["O", "2a", 0.5305, 0, 0.5881], ["O", "2a", 0.6436, 0, 0.1045], ["O", "2a", 0.7452, 0, 0.8655], ["O", "2a", 0.8495, 0, 0.3638], ["O", "2a", 0.8705, 0, 0.9397], ["O", "2a", 0.9701, 0, 0.4585], ["O", "4b", 0.1032, 0.2531, 0.8655], ["O", "4b", 0.129, 0.2411, 0.4594], ["O", "4b", 0.2648, 0.2487, 0.5512], ["O", "4b", 0.2972, 0.2461, 0.104], ["O", "4b", 0.436, 0.2546, 0.2129], ["O", "4b", 0.4569, 0.2408, 0.7615]], "relaxed_in": "r²SCAN", "starting_structure": "a calculated one from the Materials Project"}, "ground_state": {"method": "r²SCAN", "program": "dft", "energy_above_hull_meV_per_atom": 49, "magnetic_order": "none"}, "notes_on_the_results": {"notes": ["By Löwdin's projections, V2's d orbitals hold 3.33 electrons, and dxy + dx²−y² − (dxz + dyz)/2 − dz² is −0.08, with z along the axis of Vzz; V3's d orbitals hold 3.30 electrons, and dxy + dx²−y² − (dxz + dyz)/2 − dz² is −0.01, with z along the axis of Vzz; V5's d orbitals hold 3.28 electrons, and dxy + dx²−y² − (dxz + dyz)/2 − dz² is +0.01, with z along the axis of Vzz. These counts move charge from anions to cations, so they compare only between sites with like neighbours, and to about 0.03 electron. A positive imbalance makes Vzz more positive, but uneven p orbitals, which aren't counted, often outweigh it.", "Where the asymmetry is near 1, Vzz's sign and axis say little."]}, "run_times": {"this_property": ["r²SCAN single point with electric field gradients (38 atoms, 80 k-points): 40 s on 16 vCPUs (AMD EPYC).", "r²SCAN single point (38 atoms, 80 k-points): 61 s on 16 vCPUs (AMD EPYC).", "Together these used 27 vCPU-minutes."]}}